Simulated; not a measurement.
{"formula": "Zr4CSb2N", "space_group": "P-3m1", "property": "optical response and colour of a metal", "method": {"name": "r²SCAN", "program": "dft", "known_error": "In our tests on 21 metals, its reflectance near 633 nm missed the measured one by 4 percentage points in the median, but by 19 to 28 in copper, TiN and AuAl₂, and in an earlier test by 38 in VN."}, "notes": ["The spectrum is that of independent particles, without local fields or spin–orbit coupling. The free electrons' damping isn't calculated, but taken as 0.1 eV. The transitions between bands are smeared by 0.1 eV, and their lifetimes, which would smooth peaks and dips, are left out.", "A reflectance is a flat surface's at normal incidence, and the colour is that of its mirror reflection in daylight. They and ε are means over polarisations. The film is free-standing and has that mean ε, and the sunlight is AM1.5G. The sphere is far smaller than the wavelength, and a value for a range is a mean over photon energy.", "The lowest plasmon is taken as the first energy at which ε₁ rises through zero with an ε₂ under 2, or under 5 if that zero is sharp. The strongest peak of energy loss can lie far higher. Over 8 eV ε₁ often grazes zero, so the plasmon can be many eV wide, and another zero could have counted. Its energy hasn't been tested against measurement."], "values": {"unscreened_plasma_energy_of_free_electrons_eV": 3.93, "least_unscreened_plasma_energy_over_polarisations_eV": 3.41, "polarisation_of_plasmon_and_onset": "across c", "lowest_plasmon_eV": 17.79, "interband_onset_eV": null, "reflectance_percent": {"450 nm": 48, "550 nm": 48, "633 nm": 54, "650 nm": 55}, "permittivity_at_633_nm": {"ε1": -1.8, "ε2": 17}, "interband_ε2": {"0.5 eV": 52, "0.75 eV": 35, "1 eV": 27, "1.25 eV": 29, "1.5 eV": 28, "2 eV": 16, "3 eV": 14, "5 eV": 9.3}, "plasmonic_quality_−ε1/ε2_at_633_nm": 0.1, "colour_CIELAB": {"L*": 76, "a*": 4, "b*": 2, "C*": 5}, "sunlight_absorbed_by_an_opaque_piece_percent": 44, "daylight_through_a_10_nm_film_percent": 31, "width_of_hyperbolic_range_eV": 0.0, "absorption_of_a_small_sphere_in_water_um2_per_um3": {"400 to 700 nm": 16, "700 to 1350 nm": 5.3}, "mean_interband_ε2_from_800_to_2500_nm": 33}, "structure": {"cell": {"a": 3.478, "c": 13.565}, "sites": [["Zr", "2d", "1/3", "2/3", 0.0897], ["Zr", "2d", "1/3", "2/3", 0.4155], ["C", "1a", 0, 0, 0], ["Sb", "2d", "1/3", "2/3", 0.7458], ["N", "1b", 0, 0, 0.5]], "relaxed_in": "r²SCAN", "starting_structure": "a calculated one from the Open Quantum Materials Database"}, "ground_state": {"method": "r²SCAN", "program": "dft", "energy_above_hull_meV_per_atom": 98, "magnetic_order": "none"}, "notes_on_the_results": {"notes": ["The free electrons' plasma energy is 3.93 eV (4.2 across c and 3.4 along c). The plasmon is given for light polarised across c, where the crystal conducts best. That polarisation's ε₁ first rises through zero at 1.06 eV, but with an ε₂ of 32 that is too damped to count as a plasmon. The lowest zero that is sharp, or has little loss, is the plasmon at 17.79 eV.", "For light polarised across c, the ε₂ of the transitions between bands is already over 1 at 0.3 eV, the lowest energy that is looked at, so no onset is given. A clear window, in which it stays under 1 just above the plasmon, is looked for only where the plasmon lies under 5 eV.", "At 633 nm, by axis, ε is −5.1 + 18i across c and 4.9 + 15i along c. Depending on the polarisation, it reflects 58% across c and 45% along c, a contrast of 13 points.", "The absorption of a small sphere of it in water has no strong, clear peak between 0.5 and 5 eV, but rises to 55 μm² per μm³ by 5 eV. The sphere's plasmon needs ε₁ near −3.5 and a small ε₂.", "From 1.37 eV to 2.48 eV, ε₁ is negative for one polarisation and positive for another, and that is the widest of several such stretches. But to count as hyperbolic it has to be larger in size than ε₂ in both, and no such range is 0.05 eV wide. Within that stretch it comes nearest at 1.91 eV, where ε is −5.9 + 18i across c and 4.9 + 15i along c."]}, "run_times": {"this_property": ["r²SCAN single point with independent-particle optics (8 atoms, 588 k-points, 108 bands, k·p interpolation between the k-points): 88 s on 4 vCPUs (AMD EPYC)."]}}